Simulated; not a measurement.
{"formula": "Cu2Ga2SeS3", "space_group": "C2", "property": "point defect", "of": {"defect": "Ga vacancy"}, "method": {"name": "HSE06 supercell at one k-point, with the atoms held where r²SCAN left them after a search in PBEsol, and corrected for its size", "program": "VASP 6.6.1, with our DFT code for the band gap and the permittivities, and pydefect 0.10.1 for the correction", "known_error": "This sort of defect wasn't checked systematically, but donors' levels deeper than 0.1 eV were 0.3 eV from measured ones on average, and anion vacancies' 0.5 eV."}, "notes": ["Charges from +1 to −3 were calculated, in a supercell of 48 atoms whose images lie 10.0 Å apart. There, at one mean-value k-point, away from Γ, VASP relaxed 36 defect structures with PBEsol, and then, with r²SCAN, the best at each charge that the defect held. A relaxation stops, often at its first step in the second functional, once it is predicted to gain under 4 meV more in the first or 8 meV in the second, and that gain is counted. One that runs out of steps may have up to 50 meV left. The size correction (after Kumagai and Oba) uses a static permittivity of 9.9 to 10.7 by axis.", "At a charge of −1 or above, the vacancy's holes can bond the anions around it in many ways. So further starting structures brought those anions together, or moved one towards the empty site. The most promising new structures, if any, were also relaxed in r²SCAN, and count where it finds them clearly lower. A still lower one isn't ruled out.", "Each charge's spin was chosen at a k-point that splits degenerate levels, and in PBEsol unless another came close there, so a higher one may be the true one.", "The remaining notes are on the crystal's structure and ground state.", "r²SCAN puts Cu's and Ag's filled d levels too high, so such a compound's gap is typically 0.6 to 1.1 eV too narrow, and can close."], "caution": "Some of these results are doubtful; see the notes after them.", "structure": {"cell": {"a": 11.926, "b": 5.38, "c": 5.397, "beta": 116.67}, "sites": [["Cu", "4c", 0.1324, 0, 0.8679], ["Ga", "4c", 0.1267, 0.4804, 0.3825], ["Se", "2a", 0, 0.7444, 0], ["S", "2b", 0, 0.2353, 0.5], ["S", "4c", 0.2498, 0.2355, 0.2522]], "relaxed_in": "r²SCAN", "starting_structure": "a calculated one from the Open Quantum Materials Database"}, "values": {"host_band_gap_eV": 1.93, "stable_charges": [0, -1, -2, -3], "further_charges_may_be_stable": true, "transition_levels": [{"charges": "0/-1", "above_valence_band_eV": null, "below_conduction_band_eV": null}, {"charges": "-1/-2", "above_valence_band_eV": null, "below_conduction_band_eV": null}, {"charges": "-2/-3", "above_valence_band_eV": null, "below_conduction_band_eV": null}]}, "ground_state": {"method": "r²SCAN", "program": "our DFT code", "energy_above_hull_meV_per_atom": 5, "magnetic_order": "none"}, "notes_on_the_results": {"notes": ["VASP then ran HSE06 on five of the defect's structures and on the perfect cell, with the atoms held. Those are the states that were stable in r²SCAN or might become so, and the hybrid hasn't tested any other charge. The valence-band top is the perfect cell's highest level, moved by r²SCAN's step from its k-point to the true top, and the gap of 1.9 eV is HSE06's by our DFT code.", "A carrier is widely spread in the hybrid. In so small a cell its exchange with itself and the size correction then make its level too deep, so that isn't settled. In our tests such acceptors came out 0.15 to 0.35 eV deeper than measured.", "As the Fermi level rises through the gap, the defect's charge goes from 0 to −1, then −2, then −3. (0/−1) isn't settled, and came out 0.14 eV above the valence-band top and 1.79 eV below the conduction-band bottom. (−1/−2) isn't settled, and came out 0.74 eV above the valence-band top and 1.19 eV below the conduction-band bottom. (−2/−3) isn't settled, and came out 1.16 eV above the valence-band top and 0.78 eV below the conduction-band bottom. No positive state was found to be stable in the gap (though the crossing (+1/0) lies only 0.42 eV inside the valence band).", "Counting from the valence-band top, the study from r²SCAN's energies, in the same gap, has (0/−1) at 0.26 eV; (−1/−2) at 0.45 eV; (−2/−3) at 0.86 eV.", "At a charge of −3, its 3 nearest S (at first 2.30 Å away) move about 0.05 Å inwards, and its nearest Se (at first 2.40 Å away) moves about 0.2 Å inwards. At a charge of −2, with one unpaired electron and 52% of the atoms' spin on one Se, one S and three Cu, its 3 nearest S (at first 2.30 Å away) move about 0.05 Å inwards, and its nearest Se (at first 2.40 Å away) moves about 0.25 Å inwards. At a charge of −1, with two unpaired electrons and 61% of the atoms' spin on one Se, two S and five Cu, its 3 nearest S (at first 2.30 Å away) move about 0.05 Å inwards, and its nearest Se (at first 2.40 Å away) moves about 0.25 Å inwards. At a charge of 0, with one unpaired electron and 60% of the atoms' spin on one Se, one S and two Cu, its 3 nearest S (at first 2.30 Å away) move by 0.1 to 0.5 Å inwards, and its nearest Se (at first 2.40 Å away) moves about 0.2 Å inwards, and two S have formed a bond of 2.17 Å.", "At a charge of −1 and −2 a carrier has a wide orbital, which in so small a cell gains up to 0.14 eV too much by exchange with itself, so it may be bound that much less.", "The study in r²SCAN has these doubts, which the hybrid hasn't tested. With the Fermi level at the conduction-band bottom, Cu on Ga's site and a distant vacancy of Cu together cost 1.5 eV less, so there this vacancy may turn into such a pair.", "In r²SCAN another spin lay about as low at a charge of −1. The hybrid wasn't run with that spin, so such a charge may be more stable than it seems here."]}, "run_times": {"this_property": ["Our DFT code, r²SCAN single point (8 atoms, 60 k-points): 6 s on 4 vCPUs (AMD EPYC).", "Our DFT code, HSE06 single point (8 atoms, 5×5×5 k-mesh): 72 s on 16 vCPUs (AMD EPYC).", "Our DFT code, r²SCAN single point with band energies (8 atoms, 128 k-points, bands at 4 k-points): 9 s on 4 vCPUs (AMD EPYC).", "Our DFT code, r²SCAN DFPT Γ-point phonons, permittivity and Born charges with their ground state (8 atoms, 128 k-points, 432-point k-mesh for the density and further k-points of its own for the field's response): 2.0 min on 16 vCPUs (AMD EPYC).", "pydefect, finite-size charge corrections, 44 runs: 2 to 3 s each on 4 vCPUs (AMD EPYC), summing to 95 s.", "Its runs, timed or not, include those on the perfect crystal, and the semilocal search for the defect's structures."]}}